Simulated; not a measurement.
{"material": "Pt₂Ga₃ on 3C-SiC(001)", "family": "contacts to silicon carbide", "design": {"semiconductor": "3C-SiC", "face": "(001)", "contact": "Pt2Ga3"}, "name": "Pt₂Ga₃ on 3C-SiC(001)", "semiconductor": "3C-SiC", "semiconductor_face": "(001)", "contact": "Pt2Ga3", "contact_structure": "relaxed from COD 7221119", "contact_space_group": "P-3m1", "spin": "none, so any magnetic order is left out", "terminating_element": null, "segregated_element": null, "method": "Periodic cells of alternating semiconductor and contact, each with two interfaces and its own orientation of the contact, which takes the strain. The learned potential PET-MAD chose each cell's endings and arrangement. Our DFT code then relaxed all but the semiconductor's middle in r²SCAN (PAW, 480 eV). A barrier joins r²SCAN's Fermi level to the bulk's HSE06 band edges through the electrostatic potential in that middle, with spin–orbit coupling in the valence edge. It and the interface energy are means of the cell's two interfaces. The interface energy is against the bulk semiconductor and the strained contact, whose strain energy is the learned potential's, at the chemical potentials given, which are in the middle of any range that is left free, and against the pure element for any added atoms. That with no reservoir has each cell at the potentials that favour it least, of those that the two crystals allow. A relaxation has settled once its forces are under 0.12 eV/Å and the next step promises under 0.03 eV, or once they are under 0.35 eV/Å and two steps have gained under 0.03 eV.", "check_against_measurements": {"summary": "This method failed its comparison with measurements on such contacts. Against 8 published barriers of cleanly laid or reacted contacts on bare 6H-SiC, it was 0.39 eV off (root mean square), and 0.18 eV too high on average. Seven more, on oxygen-covered 3C-SiC, were 0.71 eV too low. Over all 15, the difference between two contacts was 0.51 eV off, which is worse than the 0.41 eV of predicting none, and had the right sign in only 12 of 23 pairs that differ by 0.2 eV or more. Most compounds, and interface energies, are unchecked. The calculated gaps are 0.11 to 0.14 eV under the measured ones in Hara's thesis (Kyoto University). So these values are this method's, and aren't known to be a real contact's.", "properties": {}}, "notes": ["with one cell, the barrier is that of the arrangement found, and another search could give a different one", "every interface is clean and at 0 K; the search lets the outer 3 to 4 Å of each crystal mix, which for a reactive metal can take up most or all of the contact, as that may be only 11 Å thick", "the search is short and can miss the lowest arrangement, and the barriers have no image lowering or band bending", "the k-mesh is shifted to leave out the zone's centre, so states at a band's very edge aren't sampled; a negative barrier means that the Fermi level lies in the band, and its size is rough", "VASP supplied the band edges' small steps from the k-mesh to the true extrema, and the spin–orbit shift"], "electron_barrier_eV": 0.88, "hole_barrier_eV": 1.34, "hse06_band_gap_eV": 2.22, "interface_energy_J_per_m2": 0.69, "interface_energy_with_no_reservoir_J_per_m2": 1.67, "values_are": "means over the cells", "cells_without_a_result": 0, "barrier_standard_error_eV": 0.27, "barrier_standard_error_is": "from the 0.27 eV by which such a contact's cells usually scatter", "chemical_potentials_against_the_elements_eV": {"Si": -0.36, "C": -0.36, "Pt": -0.8, "Ga": -0.54}, "cells": [{"contact_face": "(10-11)", "contact_strains_percent": [2.5, 2.0], "area_angstrom2": 56.9, "formula": "C60Ga24Pt22Si66", "electron_barrier_eV": 0.88, "hole_barrier_eV": 1.34, "interface_energy_J_per_m2": 0.69, "k_mesh": [4, 4, 1], "largest_force_eV_per_angstrom": 0.066, "relaxation_settled": true, "thickest_mixed_layer_angstrom": 0.0, "contact_atoms": 46, "contact_atoms_over_3.6_angstrom_from_the_semiconductors": 27, "structure_from_the_learned_potential": {"lattice_angstrom": [[3.079, 6.157, 0.0], [-6.157, 6.157, 0.0], [-1.478, 1.572, 37.075]], "species": ["Pt", "Pt", "Pt", "Pt", "Ga", "Ga", "Ga", "Ga", "Ga", "Ga", "Pt", "Pt", "Pt", "Pt", "Pt", "Si", "Si", "Si", "Si", "Si", "Si", "C", "C", "C", "C", "C", "C", "Si", "Si", "Si", "Si", "Si", "Si", "C", "C", "C", "C", "C", "C", "Si", "Si", "Si", "Si", "Si", "Si", "C", "C", "C", "C", "C", "C", "Si", "Si", "Si", "Si", "Si", "Si", "C", "C", "C", "C", "C", "C", "Si", "Si", "Si", "Si", "Si", "Si", "C", "C", "C", "C", "C", "C", "Si", "Si", "Si", "Si", "Si", "Si", "C", "C", "C", "C", "C", "C", "Si", "Si", "Si", "Si", "Si", "Si", "C", "C", "C", "C", "C", "C", "Si", "Si", "Si", "Si", "Si", "Si", "C", "C", "C", "C", "C", "C", "Si", "Si", "Si", "Si", "Si", "Si", "C", "C", "C", "C", "C", "C", "Si", "Si", "Si", "Si", "Si", "Si", "C", "C", "C", "C", "C", "C", "Si", "Si", "Si", "Si", "Si", "Si", "Pt", "Pt", "Pt", "Pt", "Pt", "Ga", "Ga", "Ga", "Ga", "Ga", "Ga", "Pt", "Pt", "Pt", "Pt", "Ga", "Ga", "Ga", "Ga", "Ga", "Ga", "Pt", "Pt", "Pt", "Pt", "Ga", "Ga", "Ga", "Ga", "Ga", "Ga"], "cartesian_positions_angstrom": [[-1.5, 3.106, -17.279], [-4.608, 6.148, -17.255], [1.516, 3.061, -17.266], [-1.519, 6.177, -17.222], [-0.008, 7.721, -15.861], [-3.144, 4.53, -15.816], [-3.184, 10.669, -15.748], [0.07, 1.61, -15.686], [0.17, 4.625, -15.654], [-3.151, 7.79, -15.644], [1.582, 6.272, -14.346], [-4.683, 6.059, -14.338], [-1.569, 9.207, -14.306], [-1.534, 6.157, -14.31], [-1.485, 3.116, -14.293], [0.228, 3.092, -12.576], [-3.316, 9.241, -12.575], [-3.106, 6.158, -12.555], [0.023, 6.172, -12.533], [-3.078, 3.086, -12.516], [-6.158, 6.163, -12.498], [-3.1, 7.694, -11.454], [0.018, 4.632, -11.448], [0.016, 1.554, -11.438], [-3.097, 10.774, -11.434], [-3.081, 4.629, -11.436], [0.003, 7.704, -11.43], [-1.554, 7.704, -10.367], [-1.529, 4.623, -10.365], [-1.55, 10.772, -10.357], [-1.527, 1.554, -10.355], [-4.617, 7.692, -10.338], [1.538, 4.634, -10.335], [-1.542, 6.163, -9.275], [-1.538, 3.089, -9.267], [-1.544, 9.236, -9.268], [-4.622, 6.152, -9.259], [1.541, 6.174, -9.257], [-4.618, 9.241, -9.256], [-3.08, 3.082, -8.176], [-3.078, 6.156, -8.173], [-0.003, 6.166, -8.174], [-0.0, 3.084, -8.169], [-3.079, 9.238, -8.168], [3.078, 6.161, -8.165], [-3.079, 7.696, -7.082], [-0.002, 4.624, -7.082], [-0.001, 7.702, -7.083], [-3.079, 4.618, -7.082], [-0.001, 1.544, -7.079], [-3.079, 10.777, -7.079], [-1.539, 7.698, -5.991], [-1.54, 1.541, -5.989], [-1.54, 4.62, -5.99], [-4.618, 4.619, -5.99], [-4.618, 7.698, -5.99], [1.538, 4.62, -5.99], [-1.54, 3.08, -4.901], [-1.54, 6.159, -4.901], [-1.54, 9.236, -4.901], [-4.618, 6.158, -4.901], [1.539, 3.08, -4.901], [1.539, 6.158, -4.901], [3.079, 6.157, -3.81], [0.0, 3.079, -3.81], [0.0, 6.157, -3.81], [0.0, 9.236, -3.81], [-3.079, 6.157, -3.81], [-3.079, 9.236, -3.81], [0.0, 1.539, -2.721], [0.0, 4.618, -2.721], [0.0, 7.696, -2.721], [-3.079, 4.618, -2.721], [-3.079, 7.696, -2.721], [-3.079, 10.775, -2.721], [-1.539, 10.775, -1.633], [-4.618, 7.696, -1.633], [1.539, 4.618, -1.633], [1.539, 7.696, -1.633], [-1.539, 4.618, -1.633], [-1.539, 7.696, -1.633], [-4.618, 6.157, -0.544], [1.539, 3.079, -0.544], [1.539, 6.157, -0.544], [-1.539, 3.079, -0.544], [-1.539, 6.157, -0.544], [-1.539, 9.236, -0.544], [0.0, 9.236, 0.544], [-3.079, 6.157, 0.544], [-3.079, 9.236, 0.544], [3.079, 6.157, 0.544], [0.0, 3.079, 0.544], [0.0, 6.157, 0.544], [-3.079, 4.618, 1.633], [-3.079, 7.696, 1.633], [-3.079, 10.775, 1.633], [0.0, 1.539, 1.633], [0.0, 4.618, 1.633], [0.0, 7.696, 1.633], [1.539, 7.696, 2.721], [-1.539, 4.618, 2.721], [-1.539, 7.696, 2.721], [-1.539, 10.775, 2.721], [-4.618, 7.696, 2.721], [1.539, 4.618, 2.721], [-1.539, 3.079, 3.81], [-1.539, 6.157, 3.81], [-1.539, 9.236, 3.81], [-4.618, 6.157, 3.81], [1.539, 3.079, 3.81], [1.539, 6.157, 3.81], [3.08, 6.154, 4.899], [0.002, 3.08, 4.9], [0.0, 6.155, 4.9], [0.001, 9.235, 4.901], [-3.08, 6.152, 4.899], [-3.08, 9.237, 4.9], [-3.084, 7.693, 5.983], [0.004, 1.537, 5.984], [0.0, 7.693, 5.989], [0.0, 4.618, 5.999], [-3.078, 4.616, 6.0], [-3.079, 10.775, 6.0], [-1.549, 7.692, 7.068], [-1.529, 1.537, 7.071], [-4.618, 7.691, 7.073], [-1.538, 10.758, 7.094], [1.538, 4.634, 7.096], [-1.538, 4.615, 7.098], [-4.613, 9.235, 8.157], [-1.541, 3.063, 8.167], [-4.628, 6.15, 8.168], [-1.537, 6.166, 8.168], [-1.541, 9.211, 8.176], [1.546, 6.177, 8.19], [0.002, 3.092, 9.235], [-3.078, 6.135, 9.239], [-3.079, 9.198, 9.264], [0.005, 0.022, 9.298], [0.002, 9.0, 9.302], [-0.005, 6.404, 9.302], [-3.069, 4.54, 11.014], [-0.014, 4.677, 11.027], [-3.077, 10.747, 11.051], [0.077, 1.625, 11.075], [-3.139, 7.626, 11.079], [1.429, 6.259, 12.327], [-1.483, 9.052, 12.352], [-1.534, 3.084, 12.435], [-1.458, 6.23, 12.483], [-4.559, 6.161, 12.566], [1.537, 3.133, 12.614], [-3.071, 10.754, 13.964], [0.035, 7.717, 13.992], [-3.041, 4.583, 13.983], [-0.011, 1.513, 14.018], [-1.575, 6.084, 15.356], [1.487, 2.996, 15.4], [1.558, 6.14, 15.416], [-1.536, 9.228, 15.403], [-4.501, 6.221, 15.494], [-1.426, 3.166, 15.522], [-3.037, 7.714, 16.907], [0.072, 4.655, 16.895], [-3.036, 10.771, 16.897], [0.014, 7.702, 16.915], [-4.647, 6.104, 18.306], [-1.56, 3.001, 18.307], [-1.482, 6.209, 18.377], [-4.548, 9.26, 18.398], [1.66, 6.251, 18.441], [-1.405, 9.342, 18.421]]}, "structure_relaxed_in_r2scan": {"lattice_angstrom": [[3.079, 6.157, 0.0], [-6.157, 6.157, 0.0], [-1.471, 1.594, 37.021]], "species": ["Pt", "Pt", "Pt", "Pt", "Ga", "Ga", "Ga", "Ga", "Ga", "Ga", "Pt", "Pt", "Pt", "Pt", "Pt", "Si", "Si", "Si", "Si", "Si", "Si", "C", "C", "C", "C", "C", "C", "Si", "Si", "Si", "Si", "Si", "Si", "C", "C", "C", "C", "C", "C", "Si", "Si", "Si", "Si", "Si", "Si", "C", "C", "C", "C", "C", "C", "Si", "Si", "Si", "Si", "Si", "Si", "C", "C", "C", "C", "C", "C", "Si", "Si", "Si", "Si", "Si", "Si", "C", "C", "C", "C", "C", "C", "Si", "Si", "Si", "Si", "Si", "Si", "C", "C", "C", "C", "C", "C", "Si", "Si", "Si", "Si", "Si", "Si", "C", "C", "C", "C", "C", "C", "Si", "Si", "Si", "Si", "Si", "Si", "C", "C", "C", "C", "C", "C", "Si", "Si", "Si", "Si", "Si", "Si", "C", "C", "C", "C", "C", "C", "Si", "Si", "Si", "Si", "Si", "Si", "C", "C", "C", "C", "C", "C", "Si", "Si", "Si", "Si", "Si", "Si", "Pt", "Pt", "Pt", "Pt", "Pt", "Ga", "Ga", "Ga", "Ga", "Ga", "Ga", "Pt", "Pt", "Pt", "Pt", "Ga", "Ga", "Ga", "Ga", "Ga", "Ga", "Pt", "Pt", "Pt", "Pt", "Ga", "Ga", "Ga", "Ga", "Ga", "Ga"], "cartesian_positions_angstrom": [[-1.485, 3.048, -17.25], [-4.622, 6.14, -17.221], [1.544, 3.089, -17.21], [-1.526, 6.126, -17.2], [-0.025, 7.723, -15.844], [-3.174, 4.466, -15.82], [-3.174, 10.689, -15.706], [0.079, 1.602, -15.656], [0.174, 4.624, -15.651], [-3.135, 7.793, -15.67], [1.55, 6.297, -14.337], [-4.616, 6.06, -14.343], [-1.584, 9.176, -14.309], [-1.574, 6.113, -14.341], [-1.471, 3.14, -14.288], [0.232, 3.086, -12.55], [-3.307, 9.234, -12.55], [-3.094, 6.156, -12.511], [-0.007, 6.162, -12.524], [-3.075, 3.081, -12.511], [-6.143, 6.16, -12.504], [-3.097, 7.691, -11.435], [0.017, 4.629, -11.44], [0.018, 1.544, -11.434], [-3.094, 10.777, -11.432], [-3.083, 4.616, -11.43], [0.002, 7.7, -11.434], [-1.551, 7.702, -10.357], [-1.529, 4.616, -10.357], [-1.552, 10.766, -10.35], [-1.526, 1.548, -10.354], [-4.618, 7.685, -10.33], [1.539, 4.637, -10.334], [-1.539, 6.159, -9.267], [-1.536, 3.082, -9.262], [-1.544, 9.233, -9.259], [-4.621, 6.146, -9.249], [1.542, 6.171, -9.249], [-4.618, 9.239, -9.256], [-3.079, 3.079, -8.173], [-3.077, 6.153, -8.17], [-0.002, 6.164, -8.17], [0.001, 3.081, -8.168], [-3.08, 9.236, -8.166], [3.078, 6.158, -8.161], [-3.079, 7.695, -7.08], [-0.001, 4.622, -7.08], [-0.001, 7.7, -7.079], [-3.078, 4.616, -7.08], [0.0, 1.542, -7.076], [-3.079, 10.774, -7.076], [-1.54, 7.697, -5.989], [-1.54, 1.541, -5.988], [-1.539, 4.618, -5.989], [-4.618, 4.618, -5.988], [-4.618, 7.697, -5.988], [1.538, 4.619, -5.988], [-1.539, 3.08, -4.899], [-1.539, 6.158, -4.9], [-1.539, 9.236, -4.899], [-4.618, 6.157, -4.899], [1.539, 3.079, -4.899], [1.539, 6.158, -4.899], [3.079, 6.157, -3.81], [0.0, 3.079, -3.81], [0.0, 6.157, -3.81], [0.0, 9.236, -3.81], [-3.079, 6.157, -3.81], [-3.079, 9.236, -3.81], [0.0, 1.539, -2.721], [0.0, 4.618, -2.721], [0.0, 7.696, -2.721], [-3.079, 4.618, -2.721], [-3.079, 7.696, -2.721], [-3.079, 10.775, -2.721], [-1.539, 10.775, -1.633], [-4.618, 7.696, -1.633], [1.539, 4.618, -1.633], [1.539, 7.696, -1.633], [-1.539, 4.618, -1.633], [-1.539, 7.696, -1.633], [-4.618, 6.157, -0.544], [1.539, 3.079, -0.544], [1.539, 6.157, -0.544], [-1.539, 3.079, -0.544], [-1.539, 6.157, -0.544], [-1.539, 9.236, -0.544], [0.0, 9.236, 0.544], [-3.079, 6.157, 0.544], [-3.079, 9.236, 0.544], [3.079, 6.157, 0.544], [0.0, 3.079, 0.544], [0.0, 6.157, 0.544], [-3.079, 4.618, 1.633], [-3.079, 7.696, 1.633], [-3.079, 10.775, 1.633], [0.0, 1.539, 1.633], [0.0, 4.618, 1.633], [0.0, 7.696, 1.633], [1.539, 7.696, 2.721], [-1.539, 4.618, 2.721], [-1.539, 7.696, 2.721], [-1.539, 10.775, 2.721], [-4.618, 7.696, 2.721], [1.539, 4.618, 2.721], [-1.539, 3.079, 3.81], [-1.539, 6.157, 3.81], [-1.539, 9.236, 3.81], [-4.618, 6.157, 3.81], [1.539, 3.079, 3.81], [1.539, 6.157, 3.81], [3.081, 6.154, 4.899], [0.001, 3.082, 4.899], [-0.001, 6.156, 4.901], [0.001, 9.236, 4.901], [-3.08, 6.154, 4.899], [-3.081, 9.239, 4.898], [-3.085, 7.697, 5.978], [0.005, 1.54, 5.981], [-0.002, 7.695, 5.989], [-0.003, 4.618, 5.994], [-3.077, 4.617, 5.995], [-3.08, 10.775, 5.996], [-1.554, 7.696, 7.068], [-1.528, 1.538, 7.067], [-4.617, 7.697, 7.073], [-1.536, 10.762, 7.086], [1.532, 4.632, 7.089], [-1.539, 4.616, 7.095], [-4.619, 9.241, 8.166], [-1.545, 3.065, 8.164], [-4.62, 6.154, 8.163], [-1.54, 6.166, 8.164], [-1.544, 9.221, 8.169], [1.542, 6.173, 8.175], [-0.01, 3.079, 9.228], [-3.074, 6.14, 9.231], [-3.077, 9.236, 9.256], [0.0, 0.001, 9.254], [-0.005, 9.014, 9.286], [-0.004, 6.385, 9.286], [-3.089, 4.538, 11.035], [-0.034, 4.673, 11.036], [-3.025, 10.795, 11.105], [0.056, 1.575, 11.068], [-3.121, 7.652, 11.062], [1.428, 6.212, 12.313], [-1.49, 9.069, 12.371], [-1.519, 3.101, 12.426], [-1.508, 6.194, 12.479], [-4.512, 6.191, 12.571], [1.54, 3.148, 12.584], [-3.018, 10.739, 13.965], [0.04, 7.652, 13.898], [-3.047, 4.558, 13.996], [-0.001, 1.529, 13.98], [-1.562, 6.07, 15.355], [1.503, 3.008, 15.382], [1.587, 6.15, 15.399], [-1.532, 9.186, 15.386], [-4.506, 6.214, 15.492], [-1.418, 3.154, 15.491], [-3.047, 7.711, 16.9], [0.066, 4.66, 16.877], [-3.038, 10.779, 16.871], [0.016, 7.713, 16.838], [-4.64, 6.1, 18.29], [-1.551, 3.002, 18.276], [-1.486, 6.191, 18.331], [-4.573, 9.244, 18.351], [1.68, 6.256, 18.385], [-1.399, 9.336, 18.358]]}}], "notes_on_the_results": {"notes": ["the search could add or remove atoms at the chemical potentials given, as if from a reservoir, and the interface energy includes what that gained; had the two crystals been their only source, with pure elements left over, the same cells would give 1.67 J/m², or less if those elements reacted in turn"]}, "run_times": ["structure search with the learned potential PET-MAD, 5 runs (172 to 238 atoms): 684 to 1,416 s each on 16 vCPUs (AMD EPYC, Intel Xeon).", "r²SCAN relaxation in our DFT code (172 atoms): 132 s on 16 vCPUs (AMD EPYC).", "r²SCAN single point in our DFT code (172 atoms): 521 s on 16 vCPUs (AMD EPYC)."]}